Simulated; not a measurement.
{"material": "amorphous B₂Si₂O₇ on monolayer MoS₂", "family": "amorphous insulators on monolayer channels", "design": {"channel": "MoS2", "host": "B", "guest": "Si", "share": 0.5, "nitrogen": 0}, "what": "one cell of amorphous B₂Si₂O₇", "formula": "B22O77Si22", "method": "Quenched from the melt with the learned potential PET-MAD, which also gave the vibrations, and relaxed with its cell in r²SCAN (our DFT code). The gap with vibrations is from one snapshot, so its difference from the gap at rest is noisy. A gap is at Γ. It passes over one filled level for every 20 anions, and up to as many empty ones that are spread over fewer than ten atoms. The optical permittivity is from r²SCAN in VASP.", "check_against_measurements": {"summary": "This method failed its check, against 20 barriers for holes by photoemission on MoS₂ and WS₂ of one or more layers. A change of insulator was 1.31 eV off (root mean square), where 0.5 was allowed and predicting no change gives 1.28. The values were 1.0 eV off, and the worst, one each of TiO₂ and ZnO, 2.5 eV. Three changes of channel on silica were 0.95 eV off, against 0.57. Six conduction edges by internal photoemission were from 0.4 eV too low to 1.4 eV too high. These figures are from before hydrogen was tethered to the anions in the melt. The channel's gap, which the barrier for electrons subtracts, is unchecked, as are the density, the permittivity and the bonds.", "properties": {}}, "caveats": ["By our own rule, a cell is partly crystallised if its cations' strongest Bragg peak is over half a perfect crystal's. Glassy ones have 0.15 to 0.4 of it, and some lie between.", "The hybrid's gaps of these glasses can miss those of real films by about 2 eV either way. Silica's is 9.9 eV against a measured 8.9 (Afanas'ev and Stesmans, 2000)."], "quench_ps": 14.1, "partly_crystallised": false, "density_g_cm3": 1.924, "optical_permittivity_zz": 2.06, "gap_ev": {"r2scan": 6.462, "hse06": 7.563, "dielectric_dependent_pbe0": 10.736, "dielectric_dependent_pbe0_with_vibrations": 10.384}, "cations": {"B": {"anions_around": 2.955, "median_bond_angstrom": 1.365}, "Si": {"anions_around": 4.0, "median_bond_angstrom": 1.614}}, "largest_force_left_ev_angstrom": 0.047, "structure_from_learned_potential": {"lattice_angstrom": [[12.079, 0.0, 0.0], [0.0, 12.079, 0.0], [0.0, 0.0, 12.079]], "sites_fractional": [["O", 0.6003, 0.0694, 0.6678], ["B", 0.2392, 0.8004, 0.3891], ["O", 0.7014, 0.3154, 0.0565], ["O", 0.87, 0.9573, 0.8881], ["B", 0.2387, 0.518, 0.0323], ["O", 0.3787, 0.4365, 0.3089], ["B", 0.2907, 0.0191, 0.7083], ["O", 0.3176, 0.557, 0.9592], ["O", 0.123, 0.7371, 0.0594], ["B", 0.7813, 0.418, 0.6894], ["O", 0.547, 0.9108, 0.5322], ["O", 0.485, 0.875, 0.9661], ["O", 0.8739, 0.1596, 0.5272], ["O", 0.2769, 0.7857, 0.4946], ["O", 0.7024, 0.3416, 0.6555], ["O", 0.3823, 0.3082, 0.4845], ["O", 0.266, 0.5006, 0.1392], ["O", 0.002, 0.9398, 0.2849], ["Si", 0.0222, 0.8624, 0.3912], ["Si", 0.0974, 0.9265, 0.6201], ["O", 0.3172, 0.9792, 0.0537], ["O", 0.0009, 0.9526, 0.7095], ["O", 0.8229, 0.234, 0.2746], ["O", 0.5719, 0.6896, 0.0208], ["O", 0.6635, 0.8119, 0.6555], ["B", 0.8852, 0.4536, 0.869], ["Si", 0.7773, 0.4246, 0.0696], ["O", 0.0419, 0.2794, 0.5005], ["B", 0.6815, 0.8318, 0.2463], ["B", 0.5811, 0.941, 0.228], ["O", 0.0669, 0.1398, 0.3397], ["Si", 0.4012, 0.496, 0.8733], ["O", 0.7071, 0.8234, 0.4647], ["B", 0.0382, 0.7018, 0.1172], ["Si", 0.2567, 0.0881, 0.0989], ["O", 0.1335, 0.4995, 0.994], ["O", 0.3584, 0.6485, 0.2706], ["Si", 0.5678, 0.5578, 0.0396], ["O", 0.244, 0.4799, 0.4786], ["Si", 0.3045, 0.3839, 0.4067], ["O", 0.2725, 0.0671, 0.8087], ["O", 0.7899, 0.1065, 0.7102], ["O", 0.5785, 0.7432, 0.8176], ["Si", 0.1027, 0.5336, 0.8653], ["O", 0.8025, 0.4212, 0.7994], ["Si", 0.7787, 0.4943, 0.4871], ["O", 0.1285, 0.7839, 0.3683], ["B", 0.2375, 0.3644, 0.8127], ["O", 0.4166, 0.5737, 0.7668], ["B", 0.6911, 0.0564, 0.7324], ["Si", 0.4788, 0.2197, 0.4592], ["O", 0.3952, 0.9831, 0.6825], ["O", 0.9398, 0.2377, 0.6728], ["O", 0.0102, 0.3448, 0.2904], ["O", 0.711, 0.8545, 0.955], ["Si", 0.3622, 0.8601, 0.018], ["B", 0.5913, 0.7421, 0.7076], ["O", 0.8287, 0.4877, 0.6131], ["O", 0.5199, 0.4878, 0.9341], ["O", 0.277, 0.8088, 0.926], ["O", 0.9284, 0.103, 0.1685], ["O", 0.0481, 0.9411, 0.4974], ["O", 0.8356, 0.4315, 0.1891], ["B", 0.6647, 0.2196, 0.1022], ["Si", 0.1807, 0.1452, 0.8697], ["O", 0.6533, 0.4444, 0.4946], ["O", 0.7524, 0.751, 0.2727], ["O", 0.1239, 0.6655, 0.8522], ["Si", 0.7933, 0.7428, 0.4005], ["O", 0.1386, 0.7992, 0.6379], ["O", 0.3476, 0.3744, 0.8426], ["B", 0.6459, 0.3493, 0.5566], ["Si", 0.877, 0.3565, 0.2898], ["B", 0.4496, 0.5981, 0.6626], ["O", 0.9174, 0.7856, 0.4179], ["O", 0.1442, 0.0519, 0.161], ["O", 0.221, 0.1649, 0.9954], ["O", 0.0584, 0.0871, 0.8691], ["O", 0.5016, 0.0161, 0.2183], ["O", 0.7819, 0.6182, 0.4435], ["O", 0.6951, 0.9475, 0.2492], ["B", 0.8313, 0.1563, 0.1909], ["Si", 0.4742, 0.1473, 0.2095], ["O", 0.5892, 0.2603, 0.5213], ["B", 0.2886, 0.5527, 0.5512], ["Si", 0.3763, 0.5289, 0.2128], ["O", 0.9601, 0.6693, 0.1718], ["O", 0.6955, 0.5279, 0.0578], ["O", 0.4908, 0.5267, 0.1448], ["Si", 0.5895, 0.7943, 0.9408], ["O", 0.2043, 0.0064, 0.6355], ["O", 0.2088, 0.3052, 0.358], ["O", 0.399, 0.5489, 0.5739], ["O", 0.4477, 0.1016, 0.5127], ["O", 0.0684, 0.8726, 0.9], ["O", 0.1819, 0.2663, 0.8113], ["O", 0.6834, 0.993, 0.8256], ["O", 0.875, 0.4311, 0.9789], ["B", 0.6389, 0.8468, 0.5493], ["B", 0.9608, 0.2319, 0.5586], ["B", 0.3463, 0.754, 0.2303], ["Si", 0.0352, 0.0601, 0.2377], ["O", 0.4947, 0.2062, 0.3274], ["O", 0.2214, 0.6297, 0.601], ["O", 0.3629, 0.7755, 0.1214], ["O", 0.5686, 0.8257, 0.2205], ["O", 0.7402, 0.1378, 0.1261], ["O", 0.3449, 0.156, 0.1745], ["O", 0.8454, 0.4114, 0.4069], ["B", 0.2115, 0.7384, 0.5774], ["B", 0.8559, 0.1625, 0.6421], ["O", 0.5329, 0.671, 0.6404], ["O", 0.182, 0.4602, 0.7854], ["B", 0.7581, 0.936, 0.8895], ["Si", 0.1489, 0.7715, 0.929], ["Si", 0.0828, 0.2677, 0.3718], ["Si", 0.4971, 0.0149, 0.6014], ["O", 0.3072, 0.8313, 0.3037], ["Si", 0.9959, 0.9699, 0.8432], ["O", 0.5536, 0.2055, 0.1186], ["O", 0.9765, 0.5079, 0.8321]]}, "structure_after_r2scan": {"lattice_angstrom": [[11.667, -0.296, 0.142], [-0.296, 12.357, -0.068], [0.142, -0.068, 12.505]], "sites_fractional": [["O", 0.6093, 0.0895, 0.6819], ["B", 0.2381, 0.8027, 0.3817], ["O", 0.6846, 0.3266, 0.0857], ["O", 0.8723, 0.9558, 0.8821], ["B", 0.2457, 0.5143, 0.0309], ["O", 0.3857, 0.4411, 0.3017], ["B", 0.301, 0.0142, 0.7144], ["O", 0.331, 0.5495, 0.9594], ["O", 0.0882, 0.7322, 0.0427], ["B", 0.7952, 0.414, 0.6559], ["O", 0.5601, 0.9503, 0.5277], ["O", 0.4786, 0.8677, 0.9794], ["O", 0.8811, 0.1484, 0.5409], ["O", 0.2768, 0.7772, 0.4795], ["O", 0.7246, 0.3294, 0.6161], ["O", 0.4107, 0.3245, 0.4756], ["O", 0.2697, 0.499, 0.135], ["O", 0.9837, 0.9496, 0.3013], ["Si", 0.0169, 0.8741, 0.3983], ["Si", 0.1004, 0.9198, 0.6175], ["O", 0.2928, 0.9582, 0.0604], ["O", 0.9973, 0.939, 0.7036], ["O", 0.8278, 0.2632, 0.2826], ["O", 0.5834, 0.685, 0.0091], ["O", 0.6309, 0.8403, 0.6611], ["B", 0.8733, 0.4383, 0.848], ["Si", 0.78, 0.4233, 0.0644], ["O", 0.0342, 0.2858, 0.4825], ["B", 0.674, 0.8406, 0.2571], ["B", 0.5754, 0.9424, 0.2231], ["O", 0.0727, 0.1457, 0.329], ["Si", 0.4208, 0.4857, 0.8833], ["O", 0.6899, 0.8173, 0.4804], ["B", 0.0252, 0.7022, 0.125], ["Si", 0.2373, 0.0691, 0.0976], ["O", 0.1364, 0.4961, 0.9936], ["O", 0.3549, 0.6461, 0.2689], ["Si", 0.5829, 0.5605, 0.0438], ["O", 0.2583, 0.4819, 0.4737], ["Si", 0.3216, 0.3886, 0.4057], ["O", 0.2903, 0.0705, 0.8079], ["O", 0.8039, 0.1216, 0.7285], ["O", 0.5637, 0.7564, 0.8195], ["Si", 0.1075, 0.5197, 0.8675], ["O", 0.8027, 0.4195, 0.764], ["Si", 0.7939, 0.5023, 0.4639], ["O", 0.1232, 0.8021, 0.3635], ["B", 0.2473, 0.3553, 0.8242], ["O", 0.4541, 0.5564, 0.7801], ["B", 0.6986, 0.0696, 0.7451], ["Si", 0.4803, 0.2153, 0.4603], ["O", 0.4059, 0.9757, 0.687], ["O", 0.95, 0.2562, 0.6624], ["O", 0.0364, 0.3502, 0.2791], ["O", 0.7068, 0.8612, 0.9511], ["Si", 0.3491, 0.8475, 0.0245], ["B", 0.5644, 0.763, 0.7126], ["O", 0.843, 0.4887, 0.5851], ["O", 0.5375, 0.4781, 0.9489], ["O", 0.2707, 0.7946, 0.9297], ["O", 0.902, 0.1067, 0.1937], ["O", 0.0575, 0.9483, 0.5002], ["O", 0.8764, 0.4262, 0.1555], ["B", 0.643, 0.2346, 0.1328], ["Si", 0.1918, 0.1361, 0.871], ["O", 0.6757, 0.4267, 0.4616], ["O", 0.7411, 0.7631, 0.2885], ["O", 0.1241, 0.6496, 0.8495], ["Si", 0.7803, 0.7503, 0.4115], ["O", 0.1357, 0.794, 0.6217], ["O", 0.3599, 0.3668, 0.8546], ["B", 0.6707, 0.3332, 0.5195], ["Si", 0.9027, 0.3777, 0.2709], ["B", 0.4464, 0.5949, 0.6804], ["O", 0.9083, 0.7967, 0.4327], ["O", 0.1107, 0.0429, 0.1484], ["O", 0.2249, 0.1457, 0.9951], ["O", 0.0685, 0.0706, 0.86], ["O", 0.4958, 0.0109, 0.2], ["O", 0.7684, 0.6257, 0.4445], ["O", 0.6775, 0.9525, 0.2798], ["B", 0.8162, 0.1748, 0.2147], ["Si", 0.4518, 0.1323, 0.2192], ["O", 0.614, 0.2435, 0.4811], ["B", 0.291, 0.5499, 0.5547], ["Si", 0.379, 0.5313, 0.2105], ["O", 0.9685, 0.6754, 0.2042], ["O", 0.7134, 0.5346, 0.0693], ["O", 0.5003, 0.5392, 0.1473], ["Si", 0.5835, 0.7943, 0.9413], ["O", 0.2101, 0.9973, 0.6485], ["O", 0.2258, 0.2994, 0.3681], ["O", 0.3906, 0.5338, 0.6044], ["O", 0.4406, 0.1264, 0.5493], ["O", 0.0667, 0.8562, 0.8787], ["O", 0.1883, 0.2575, 0.824], ["O", 0.6835, 0.0004, 0.8293], ["O", 0.8371, 0.4074, 0.9479], ["B", 0.6264, 0.8674, 0.5545], ["B", 0.9641, 0.234, 0.5526], ["B", 0.3414, 0.7466, 0.2277], ["Si", 0.0172, 0.0623, 0.2429], ["O", 0.4602, 0.1646, 0.3431], ["O", 0.2212, 0.6295, 0.5907], ["O", 0.347, 0.7606, 0.12], ["O", 0.5744, 0.8312, 0.1965], ["O", 0.7149, 0.1566, 0.1636], ["O", 0.3202, 0.131, 0.1826], ["O", 0.8763, 0.4578, 0.37], ["B", 0.2103, 0.7339, 0.5635], ["B", 0.8662, 0.1707, 0.6508], ["O", 0.4997, 0.6912, 0.6508], ["O", 0.193, 0.4473, 0.7955], ["B", 0.7559, 0.9404, 0.8866], ["Si", 0.1372, 0.7584, 0.9209], ["Si", 0.0915, 0.2705, 0.3634], ["Si", 0.5054, 0.035, 0.6133], ["O", 0.312, 0.8272, 0.2972], ["Si", 0.9998, 0.9569, 0.8322], ["O", 0.5272, 0.218, 0.1461], ["O", 0.9789, 0.4875, 0.8341]]}, "run_times": ["r²SCAN and HSE06 on the channel in our DFT code, 2 runs (3 to 12 atoms): 8 to 30 s each on 16 vCPUs (AMD EPYC, Intel Xeon).", "melt, quench and vibrations of the glass with PET-MAD, 6 runs (121 atoms): 1,122 to 1,188 s each on 4 vCPUs (Intel Xeon).", "r²SCAN relaxation of the glass in our DFT code, 6 runs (121 atoms): 136 to 361 s each on 16 vCPUs (AMD EPYC, Intel Xeon).", "levels of the glass in our DFT code, once with HSE06 and twice with dielectric-dependent PBE0, 6 runs (121 atoms): 180 to 384 s each on 16 vCPUs (AMD EPYC, Intel Xeon).", "melt and quench of the film with PET-MAD, 16 runs (144 atoms): 897 to 1,609 s each on 4 vCPUs (AMD EPYC, Intel Xeon).", "relaxation of the sheet on the film with PET-MAD and D3, 16 runs (180 atoms): 294 to 1,223 s each on 4 vCPUs (AMD EPYC, Intel Xeon).", "r²SCAN+rVV10 relaxation of the stack in our DFT code, 16 runs (180 atoms): 64 to 187 s each on 16 vCPUs (AMD EPYC, Intel Xeon)."]}